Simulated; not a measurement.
{"formula": "Mn2I3Cl", "space_group": "C2/m", "property": "band gap", "method": {"name": "HSE06, without phonons or spin–orbit coupling, but for the values that name the coupling", "program": "dft", "known_error": "We have no test on such magnets, and in our tests on 44 magnetic insulators of 3d metals HSE06 missed the measured gap by 0.7 eV on average."}, "notes": ["Excitations within a partly filled d shell can absorb light far below this gap.", "That is with the moments along c, and is only an estimate, since a magnet's band edges may be other states in the two methods.", "Coordinates of k are in the reciprocal axes of the conventional cell.", "The remaining notes are on the crystal's structure and ground state.", "r²SCAN+U+rVV10 can choose the wrong magnetic order, or give one to a crystal that really has none."], "structure": {"cell": {"a": 17.825, "b": 4.054, "c": 13.805, "beta": 128.85}, "sites": [["Mn", "4i", 0.2446, 0, 0.1232], ["Mn", "4i", 0.2541, 0, 0.6319], ["I", "4i", 0.1192, 0, 0.1871], ["I", "4i", 0.3715, 0, 0.5464], ["I", "4i", 0.3752, 0, 0.0705], ["Cl", "4i", 0.167, 0, 0.7258]], "relaxed_in": "r²SCAN+U+rVV10 (U = 1.7 eV on Mn)", "starting_structure": "a calculated one from the Alexandria database"}, "values": {"band_gap_eV": 3.44, "gap_type": "direct", "valence_top_at": "zone-boundary point k = (0, 0, 0.5)", "conduction_bottom_at": "zone-boundary point k = (0, 0, 0.5)", "least_direct_gap_eV": 3.44, "band_gap_with_spin_orbit_eV": 3.34, "sizes_of_the_largest_moments_within_atomic_spheres_μB": {"Mn": 4.52}}, "ground_state": {"method": "r²SCAN+U+rVV10", "program": "dft", "energy_above_hull_meV_per_atom": 21, "band_gap_eV": 2.94, "band_gap_with_spin_orbit_eV": 2.84, "magnetic_order": "antiferromagnetic"}, "notes_on_the_results": {"notes": ["The conduction bands are as low at the zone-boundary point k = (1, 0, 0), to within 0.01 eV.", "The gap with spin–orbit coupling is HSE06's, less the 0.10 eV that the coupling takes from the gap in r²SCAN+U+rVV10 on this structure."]}, "run_times": {"this_property": ["HSE06 single point with band energies (12 atoms, 24 k-points, bands at 2 k-points, spin-polarised): 2.1 min on 16 vCPUs (Intel Xeon).", "PBEsol+U single point (12 atoms, 12 k-points, spin-polarised): 7 s on 4 vCPUs (AMD EPYC).", "HSE06 single point (12 atoms, 24 k-points, spin-polarised): 42 s on 16 vCPUs (Intel Xeon).", "Together these used 45 vCPU-minutes."]}}